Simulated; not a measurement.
{"formula": "FePd5", "space_group": "P-62m", "property": "magnetic ground state among collinear orders", "method": {"name": "r²SCAN", "program": "dft", "known_error": "On metals of V to Ni other than oxides and halides in our tests, it told rightly whether a magnet has a net moment or is an antiferromagnet in 82 of 96, made strong magnets' net moments 14% too large on average, and gave moments to 13 of 22 that have no magnetic order. Its competing phases and elements may have used one too. Put on one zero, their energies agreed within 0.13 meV per atom in nine of ten, but about one magnetic run in fifty ended in another state."}, "notes": ["The moments are spins alone, and a site's is that within a sphere whose radius is about 0.4 of its atom's shortest bond.", "A label such as Pd1 counts that element's sites, in the structure's order.", "Moments that are too large can reverse the polarisation's sign, as they do in iron.", "r²SCAN puts the magnetic metals Cr, Fe and Co too low in energy beside many of their compounds, so one that has been made can seem unstable, most of all where that element is among its competing phases.", "In our tests r²SCAN made most magnetic metals' net moments too large, a few by over half. A weak moment can be several times too large, and even a large one may not be real."], "caution": "Some of these results are doubtful; see the notes after them.", "structure": {"cell": {"a": 4.758, "c": 4.468}, "sites": [["Fe", "1a", 0, 0, 0], ["Pd", "2c", "1/3", "2/3", 0], ["Pd", "3g", 0.329, 0, 0.5]], "relaxed_in": "r²SCAN", "starting_structure": "a calculated one from the Alexandria database"}, "values": {"magnetic_order": "ferromagnetic", "kind_of_order_is_decided_in_this_method": true, "net_moment_μB_per_formula_unit": 5.01, "magnetisation_T": 0.67, "site_moments_μB": {"Fe": 3.6, "Pd1": 0.28, "Pd2": 0.34}, "spin_polarisation_at_fermi_level_percent": -56, "list_of_orders": [{"order": "parallel spins", "energy_meV_per_magnetic_atom": 0}, {"order": "spins opposed in none of the Fe–Fe pairs at 4.47 Å and 1/3 at 4.76 Å", "energy_meV_per_magnetic_atom": 50}, {"order": "spins opposed in none of the Fe–Fe pairs at 4.47 Å and 2/3 at 4.76 Å", "energy_meV_per_magnetic_atom": 81}, {"order": "spins opposed in all of the Fe–Fe pairs at 4.47 Å and none at 4.76 Å", "energy_meV_per_magnetic_atom": 94}]}, "ground_state": {"method": "r²SCAN", "program": "dft", "energy_above_hull_meV_per_atom": 28}, "notes_on_the_results": {"notes": ["By their coarse meshes of k-points, the list's energies can be several meV off.", "The polarisation is averaged over about 0.1 eV, and is negative since it favours the minority spin.", "The crystal lies 28 meV per atom above another structure of this formula, one from Alexandria in space group Cmmm.", "This is the lowest state found from seven collinear starts. The list's distances and energies, per Fe, are from rougher runs with fewer k-points, on the structure relaxed from parallel spins. With the two compared states relaxed and with the full k-points, the best other state of short period lies 84 meV per Fe higher. An order that turns over less often, as with two layers up and two down, lies closer to parallel spins, at +50 meV per Fe in the rougher runs, but isn't counted as the best other state. The list leaves out further states, from +113 up."]}}